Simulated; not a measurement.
{"formula": "Sr3HoRhO6", "space_group": "R-3c", "property": "electronic permittivity and Born charges", "method": {"name": "HSE06 perturbation theory, with the ions held, on the structure from r²SCAN", "program": "our DFT code", "known_error": "In our tests of HSE06 on 19 crystals without moments, the electronic permittivity was typically 2% from the measured one, and at worst 35% too low, but no tested crystal had 4f in the core."}, "notes": ["The indices and the reflectance, at normal incidence, hold well below the gap and above the vibrations, and the polarisability is by Clausius and Mossotti's relation. A single permittivity is a mean over directions, and the single index and the reflectance follow from the mean electronic permittivity. The principal indices are listed lowest first, and the birefringence is their spread.", "Tensors have x along a and y in the plane of a and b, and a Born tensor is that of the atom at its site's listed position, with a row for each direction of the field.", "The structure's stability wasn't tested in HSE06.", "The remaining notes are on the crystal's structure and ground state.", "Ho is calculated as trivalent, with its 4f electrons held in the core, so their moment and levels are left out. Its PAW file is pslibrary's, regenerated with an added f projector that was set by agreement with VASP.", "The gap in r²SCAN is usually too narrow, but the 4f levels that are left out, above all Pr's and Tb's, can really lie inside a wide gap, and make the real one narrower still."], "values": {"electronic_permittivity": 4.11, "refractive_index": 2.03, "principal_refractive_indices": [1.971, 1.971, 2.133], "birefringence": 0.162, "reflectance_below_the_gap": 0.115, "electronic_polarisability_Å3_per_formula_unit": 18.9, "electronic_permittivity_tensor": [[3.89, 0, 0], [0, 3.89, 0], [0, 0, 4.55]], "born_charges_e": [{"site": "Sr", "mean": 2.62, "tensor": [[2.66, 0, 0], [0, 2.88, 0.36], [0, 0.27, 2.33]]}, {"site": "Ho", "mean": 3.49, "tensor": [[2.27, 0, 0], [0, 2.27, 0], [0, 0, 5.94]]}, {"site": "Rh", "mean": 1.61, "tensor": [[1.44, -0.01, 0], [0.01, 1.44, 0], [0, 0, 1.95]]}, {"site": "O", "mean": -2.16, "tensor": [[-1.7, 0.42, -0.17], [0.34, -2.31, 0.34], [-0.21, 0.39, -2.48]]}]}, "structure": {"cell": {"a": 9.77, "c": 11.289}, "sites": [["Sr", "18e", 0.3694, 0, 0.25], ["Ho", "6a", 0, 0, 0.25], ["Rh", "6b", 0, 0, 0], ["O", "36f", 0.022, 0.1782, 0.387]], "relaxed_in": "r²SCAN", "starting_structure": "a calculated one from the Materials Project"}, "ground_state": {"method": "r²SCAN", "program": "our DFT code", "energy_above_hull_meV_per_atom": 0, "magnetic_order_without_4f_moments": "none"}, "run_times": {"this_property": ["Our DFT code, HSE06 single point (22 atoms, 3×3×3 k-mesh): 45 s on 16 vCPUs (AMD EPYC).", "Our DFT code, HSE06 DFPT permittivity and Born charges with their ground state (22 atoms, 3×3×3 k-mesh): 4.5 min on 32 vCPUs (AMD EPYC).", "Together these used 2.6 vCPU-hours."]}}